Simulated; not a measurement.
{"formula": "Ti2MnPt2CuGa2", "space_group": "P-4m2", "property": "altermagnetism and spin splitting", "method": {"name": "r²SCAN", "program": "dft", "known_error": "Its classing of a given order agreed with a second analysis for all 137 antiferromagnets in our tests, so it is as sure as the calculated order and structure."}, "notes": ["In the calculated order, spins are opposed in all of the Mn–Mn pairs at 4.32 Å and in none at 6.11 Å. The real crystal's pattern can be another.", "The values leave out spin–orbit coupling.", "The remaining notes are on the crystal's structure and ground state.", "r²SCAN can give a metal moments that are too large, or that the real one lacks, and can choose the wrong order."], "values": {"is_altermagnet": false, "largest_spin_moment_within_a_sphere_μB": 3.53}, "structure": {"cell": {"a": 4.321, "c": 6.21}, "sites": [["Ti", "2g", 0, 0.5, 0.2549], ["Mn", "1a", 0, 0, 0], ["Pt", "1b", 0.5, 0.5, 0], ["Pt", "1d", 0, 0, 0.5], ["Cu", "1c", 0.5, 0.5, 0.5], ["Ga", "2g", 0, 0.5, 0.7466]], "relaxed_in": "r²SCAN", "starting_structure": "a calculated one from the Open Quantum Materials Database"}, "ground_state": {"method": "r²SCAN", "program": "dft", "energy_above_hull_meV_per_atom": 79, "magnetic_order": "antiferromagnetic"}, "notes_on_the_results": {"notes": ["It isn't an altermagnet, since a translation takes one spin's atoms to the other's, which makes the two spins' bands the same at every k-point. None of the orders that were searched is one."]}}